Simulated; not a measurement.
{"reaction": "Fe(dmap)3 + H2O → Fe(OH)(dmap)2 + Hdmap", "what": "Exchange of dmap in tris(1-dimethylamino-2-propoxo)iron with H2O, in the gas", "ligands": {"dmap": "1-dimethylamino-2-propoxo", "OH": "hydroxo"}, "about": "Each species is calculated as one uncharged molecule in vacuum, in its lowest form found, whatever its form in a real solid, liquid or vapour. Molecules are chosen to fill series, and some have never been made.", "series": ["Exchange of dmap in M(dmap)3 with H2O, in the gas", "Exchange of X in FeX3 with H2O, in the gas"], "method": {"program": "The DFT code, in Gaussian basis sets, with all electrons and scalar relativity (X2C).", "structures": "Shapes, conformers and spins were searched with the learned potential OrbMol-v2. The lowest few of each spin were then relaxed in PBE0-D3(BJ), which also gave the harmonic vibrations. That used x2c-TZVPPall on C and H, and the energies' basis on other atoms.", "energies": "Single points on those structures, each with a search for lower electronic states, in x2c-TZVPPall (quadruple zeta from K on) with added diffuse functions, and with no counterpoise correction. Open shells are unrestricted, and so is a singlet where that lowers it. Each species has the spin that is lowest in ωB97M-V, which is the main method. ωB97M(2) is a double hybrid. Its second-order term can fail badly for a partly filled d shell, above all in the first row.", "thermal_terms": "An ideal gas at 1 bar, of rigid rotors with PBE0-D3(BJ)'s unscaled harmonic vibrations. The entropy of modes under about 100 cm⁻¹ is damped by Grimme's formula. Only one conformer counts, so entropies and free energies of floppy molecules are rough. All the methods share these terms, and the spin–orbit shift.", "charges_and_bond_orders": "Intrinsic charges and spin populations come from the DFT code's own form of intrinsic atomic orbitals, and bond orders are Wiberg–Mayer indices in similar orbitals.", "spin_orbit_coupling": "Only degenerate radicals' first-order lowering is counted, from their PBE0 orbitals, or for a free atom from the DFT code's built-in PBE atom."}, "check_against_measurements": "This reaction counts as unchecked, as the check had too few cases like it. On 30 measured exchange enthalpies (nearly all the mean, per ligand, of replacing all of a centre's halides, methyls or hydrides with HF or water), ωB97M-V is off by a mean of 5 kJ/mol (11%), and passes the marks that were set beforehand.", "check_of_the_search": "Of 139 random reactions that were searched again, with 2.5 times the effort and other random starts, 0 of 263 species and 2 of 32 saddles came out over 4 kJ/mol lower. The largest fall in a barrier was 41 kJ/mol (13%). The reaction enthalpies moved by a mean of 0.1 kJ/mol (0.04%). That leaves out 1 whose repeat hadn't ended.", "products_less_reactants": {"enthalpy_at_298_K_kJ_per_mol": {"ωB97M-V": 11.4, "PBE0-D3(BJ)": 9.3, "r²SCAN-D4": 9.9, "ωB97M(2)": 10.7}, "agreement": "The 4 values agree on its sign. They span 2 kJ/mol, or 19% of ωB97M-V's.", "its_parts_kJ_per_mol": {"ωB97M-V electronic energy": 9.9, "spin–orbit shift": 0.0, "PBE0-D3(BJ) zero-point energy": 6.0, "heating to 298 K": -4.4}, "PBE0-D3(BJ)_entropy_at_298_K_J_per_mol_K": 55, "ωB97M-V_Gibbs_energy_at_1_bar_kJ_per_mol": {"298 K": -5, "500 K": -18, "700 K": -32}, "D3(BJ)_dispersion's_part_of_PBE0's_value_kJ_per_mol": 25.7}, "barrier": {"path": "One step, in the reactant's spin, in which one molecule of the co-reactant binds to the centre, and passes a hydrogen to the leaving ligand's donor atom. No other mechanism was searched, and one may be faster. Any complex of the two reactants isn't calculated here. Where a Lewis acid meets a base such as NH3 or H2O, the barrier from their complex can be higher by 100 kJ/mol or more.", "search": "It's the lowest found in 32 tries with the learned potential OrbMol-v2, refined in PBE0-D3(BJ). Only the potential's own saddle, which lies close by, was followed downhill to both sides.", "check_against_measurements": "This kind of step is unchecked, as the check had no such case. A check on 9 measured activation energies (of β-hydride elimination from alkyls of B, Al and Ga, and of the decay of SiH4, Si2H6 and GeH4) missed its marks, as only 5 gave a saddle in PBE0. With ωB97M-V added for such saddles, 9 of the same cases give one, and ωB97M-V is off by a mean of 10 kJ/mol (6.3%), and most on Si2H6, whose saddle lies under its products. Its changes between like molecules are 83% off, and too few are clear for a verdict.", "notes": ["The saddle lies below the separate reactants, which first bind to each other.", "In enthalpy the saddle lies below the separate products, so parting those takes more than this barrier."], "from_the_separate_reactants_to_the_saddle_without_tunnelling": {"enthalpy_at_298_K_kJ_per_mol": {"ωB97M-V": -4.3, "PBE0-D3(BJ)": -3.8, "r²SCAN-D4": -13.0, "ωB97M(2)": -2.3}, "agreement": "The 4 values leave its sign open, as at least one is within 4 kJ/mol of zero. They span 11 kJ/mol, or 245% of ωB97M-V's.", "its_parts_kJ_per_mol": {"ωB97M-V electronic energy": -0.3, "spin–orbit shift": 0.0, "PBE0-D3(BJ) zero-point energy": 3.2, "heating to 298 K": -7.3}, "PBE0-D3(BJ)_entropy_at_298_K_J_per_mol_K": -177, "ωB97M-V_Gibbs_energy_at_1_bar_kJ_per_mol": {"298 K": 48, "500 K": 83, "700 K": 118}, "D3(BJ)_dispersion's_part_of_PBE0's_value_kJ_per_mol": -14.3}, "saddle_in_PBE0-D3(BJ)": {"imaginary_wavenumber_cm⁻¹": 760, "breaking": [{"bond": "O–H", "length_Å": 1.181, "order": 0.45}, {"bond": "Fe–O", "length_Å": 2.214, "order": 0.2}], "forming": [{"bond": "O–H", "length_Å": 1.211, "order": 0.41}, {"bond": "Fe–O", "length_Å": 2.087, "order": 0.28}], "moving_hydrogen's_intrinsic_charge_e": 0.35, "centre's_intrinsic_charge_e": 1.72, "atoms_Å": "Fe 0.000 0.000 0.000; O 0.505 -1.705 -0.613; C -0.394 -2.572 -1.207; C -0.290 -3.970 -0.623; C -1.811 -2.032 -1.032; N -1.826 -0.580 -1.230; C -3.108 -0.028 -0.816; C -1.556 -0.233 -2.621; H -0.174 -2.646 -2.287; H 0.721 -4.355 -0.759; H -0.508 -3.944 0.447; H -0.989 -4.659 -1.105; H -2.518 -2.521 -1.718; H -2.131 -2.212 -0.005; H -3.283 -0.267 0.232; H -3.096 1.055 -0.939; H -3.927 -0.441 -1.420; H -0.561 -0.568 -2.905; H -1.587 0.848 -2.731; H -2.303 -0.688 -3.288; O 0.834 1.210 -1.122; C 0.989 2.587 -1.067; C 2.346 2.961 -1.644; C -0.115 3.307 -1.844; N -1.394 3.417 -1.147; C -2.463 3.698 -2.081; C -1.343 4.459 -0.137; H 0.949 2.936 -0.023; H 2.397 2.685 -2.700; H 2.544 4.031 -1.551; H 3.133 2.415 -1.120; H 0.233 4.314 -2.135; H -0.270 2.742 -2.767; H -2.314 4.650 -2.618; H -3.415 3.758 -1.550; H -2.536 2.902 -2.824; H -0.571 4.235 0.598; H -2.298 4.511 0.388; H -1.134 5.447 -0.580; O -1.250 -0.661 1.704; C -0.516 -0.917 2.868; C -1.109 -2.089 3.624; C 0.936 -1.210 2.506; N 1.501 -0.185 1.621; C 2.760 -0.654 1.043; C 1.726 1.076 2.322; H -0.547 -0.035 3.526; H -1.100 -2.983 2.995; H -2.144 -1.873 3.892; H -0.552 -2.302 4.539; H 1.553 -1.312 3.410; H 0.967 -2.151 1.954; H 3.506 -0.829 1.828; H 2.575 -1.571 0.488; H 3.137 0.099 0.351; H 2.158 1.795 1.627; H 0.786 1.484 2.684; H 2.419 0.932 3.161; O -1.002 1.526 1.010; H -1.389 0.526 1.505; H -1.501 2.032 0.354"}}, "rates": {"method": "Transition-state theory for this one path, with no tunnelling or recrossing, for a free precursor molecule in 100 Pa of the co-reactant. It's capped where the step or its reverse would outrun the collisions of hard spheres 5 Å across. Where the two bind by over about 90 kJ/mol, most of the precursor can be held as their complex, and reacts more slowly than this. It's the forward rate alone, in the high-pressure limit, so a small molecule at a reactor's pressure can be far slower, and a surface far faster. The rates aren't checked against measurements, and an error of 10 kJ/mol changes one 8-fold at 300 °C. The methods share their entropies, whose error can be tenfold too, and isn't in the spread.", "200 °C": {"log10_of_the_rate_per_s": {"ωB97M-V": 1.3, "PBE0-D3(BJ)": 1.2, "r²SCAN-D4": 2.3, "ωB97M(2)": 1.1}, "spread_across_methods_in_powers_of_ten": 1.2, "in_ωB97M-V": {"set_by": "the saddle", "ΔH_kJ_per_mol": -5, "log10_of_the_prefactor_of_exp(−ΔH/RT)_per_s": 0.8}}, "300 °C": {"log10_of_the_rate_per_s": {"ωB97M-V": 1.3, "PBE0-D3(BJ)": 1.3, "r²SCAN-D4": 2.1, "ωB97M(2)": 1.1}, "spread_across_methods_in_powers_of_ten": 1.0, "in_ωB97M-V": {"set_by": "the saddle", "ΔH_kJ_per_mol": -5, "log10_of_the_prefactor_of_exp(−ΔH/RT)_per_s": 0.9}}, "400 °C": {"log10_of_the_rate_per_s": {"ωB97M-V": 1.4, "PBE0-D3(BJ)": 1.3, "r²SCAN-D4": 2.0, "ωB97M(2)": 1.2}, "spread_across_methods_in_powers_of_ten": 0.8, "in_ωB97M-V": {"set_by": "the saddle", "ΔH_kJ_per_mol": -4, "log10_of_the_prefactor_of_exp(−ΔH/RT)_per_s": 1.0}}}, "species": [{"species": "Fe(dmap)3", "name": "tris(1-dimethylamino-2-propoxo)iron", "formula": "C15H36FeN3O3", "spin": "sextet", "⟨S²⟩_in_ωB97M-V": 8.76, "spins_tried": ["doublet", "quartet", "sextet"], "electronic_energies_of_other_low_spins_over_this_one_kJ_per_mol": {"quartet": {"ωB97M-V": 50.6, "PBE0-D3(BJ)": 61.6, "r²SCAN-D4": 50.2, "ωB97M(2)": 20.0}}, "starts_relaxed": {"by the learned potential": 90, "by DFT, until clearly higher": 10}, "in_PBE0-D3(BJ)": {"bonds_to_the_centre": [{"ligand": "dmap", "count": 1, "binds": "by 2 of its 2 possible donor atoms", "distances_Å": {"Fe–O": 1.88, "Fe–N": 2.238}, "sum_of_those_bonds'_orders": 0.75, "ligand's_intrinsic_charge_e": -0.55}, {"ligand": "dmap", "count": 1, "binds": "by 1 of its 2 possible donor atoms", "distances_Å": {"Fe–O": 1.831, "Fe–N": 3.712}, "sum_of_those_bonds'_orders": 0.61, "relaxed_force_constant_N_per_m": 278, "ligand's_intrinsic_charge_e": -0.61}, {"ligand": "dmap", "count": 1, "binds": "by 2 of its 2 possible donor atoms", "distances_Å": {"Fe–O": 1.875, "Fe–N": 2.268}, "sum_of_those_bonds'_orders": 0.74, "ligand's_intrinsic_charge_e": -0.54}], "angles_degrees": {"N–Fe–N": [160], "N–Fe–O": [80, 81, 87, 92, 98, 101], "O–Fe–O": [117, 119, 123]}, "centre's_charge_e": {"intrinsic": 1.71, "Bader": 1.81}, "centre's_intrinsic_spin_population": 4.14, "dipole_moment_D": 0.91, "highest_filled_level_eV": -6.07, "orbital_gap_eV": 4.74, "zero_point_energy_kJ_per_mol": 1359.7, "entropy_at_298_K_J_per_mol_K": 752, "strongest_harmonic_infrared_bands_[cm⁻¹,km/mol]": [[610, 236], [1126, 182], [1180, 350], [2940, 197], [3002, 380]], "atoms_Å": "Fe 0.000 0.000 0.000; O 0.433 -1.751 -0.531; C -0.479 -2.505 -1.253; C -0.448 -3.960 -0.822; C -1.873 -1.922 -1.059; N -1.840 -0.463 -1.188; C -3.067 0.129 -0.668; C -1.632 -0.046 -2.571; H -0.228 -2.470 -2.327; H 0.551 -4.370 -0.971; H -0.696 -4.040 0.240; H -1.158 -4.563 -1.393; H -2.603 -2.357 -1.757; H -2.200 -2.144 -0.039; H -3.165 -0.118 0.387; H -2.996 1.211 -0.770; H -3.941 -0.237 -1.222; H -0.680 -0.421 -2.941; H -1.604 1.041 -2.601; H -2.442 -0.416 -3.214; O 0.718 1.369 -0.982; C 0.863 2.739 -0.846; C 2.188 3.175 -1.451; C -0.272 3.498 -1.524; N -1.597 3.189 -1.029; C -2.600 3.848 -1.830; C -1.765 3.503 0.372; H 0.871 3.028 0.217; H 2.213 2.924 -2.514; H 2.350 4.249 -1.338; H 3.012 2.648 -0.967; H -0.063 4.582 -1.435; H -0.248 3.252 -2.591; H -2.537 4.949 -1.775; H -3.598 3.553 -1.497; H -2.490 3.558 -2.877; H -1.133 2.867 0.989; H -2.798 3.304 0.665; H -1.546 4.562 0.597; O -0.998 0.265 1.566; C -0.485 -0.116 2.798; C -1.462 -0.999 3.552; C 0.845 -0.844 2.602; N 1.633 -0.180 1.564; C 2.764 -0.997 1.148; C 2.088 1.134 1.993; H -0.307 0.783 3.414; H -1.669 -1.903 2.974; H -2.402 -0.469 3.707; H -1.066 -1.292 4.528; H 1.409 -0.913 3.544; H 0.643 -1.857 2.244; H 3.464 -1.156 1.980; H 2.397 -1.950 0.777; H 3.290 -0.492 0.337; H 2.648 1.601 1.185; H 1.236 1.768 2.234; H 2.734 1.059 2.878"}}, {"species": "H2O", "name": "water", "formula": "H2O", "smiles": "O", "spin": "singlet"}, {"species": "Fe(OH)(dmap)2", "name": "bis(1-dimethylamino-2-propoxo)(hydroxo)iron", "formula": "C10H25FeN2O3", "spin": "sextet", "⟨S²⟩_in_ωB97M-V": 8.759, "spins_tried": ["doublet", "quartet", "sextet"], "electronic_energies_of_other_low_spins_over_this_one_kJ_per_mol": {"quartet": {"ωB97M-V": 46.7, "PBE0-D3(BJ)": 58.4, "r²SCAN-D4": 45.9, "ωB97M(2)": 16.7}}, "starts_relaxed": {"by the learned potential": 102, "by DFT, until clearly higher": 6}, "in_PBE0-D3(BJ)": {"bonds_to_the_centre": [{"ligand": "OH", "count": 1, "distances_Å": {"Fe–O": 1.851}, "bond_order": 0.62, "relaxed_force_constant_N_per_m": 270, "ligand's_intrinsic_charge_e": -0.64}, {"ligand": "dmap", "count": 2, "binds": "by 2 of its 2 possible donor atoms", "distances_Å": {"Fe–O": 1.877, "Fe–N": 2.219}, "sum_of_those_bonds'_orders": 0.75, "ligand's_intrinsic_charge_e": -0.54}], "angles_degrees": {"N–Fe–N": [160], "N–Fe–O": [81, 90, 91, 99, 101], "O–Fe–O": [114, 115, 131]}, "centre's_charge_e": {"intrinsic": 1.72, "Bader": 1.81}, "centre's_intrinsic_spin_population": 4.16, "dipole_moment_D": 1.38, "highest_filled_level_eV": -6.19, "orbital_gap_eV": 4.81, "zero_point_energy_kJ_per_mol": 942.8, "entropy_at_298_K_J_per_mol_K": 617, "strongest_harmonic_infrared_bands_[cm⁻¹,km/mol]": [[598, 158], [616, 143], [1176, 238], [2934, 139], [3007, 306]], "atoms_Å": "Fe 0.000 0.000 0.000; O -0.747 -1.510 0.767; H -1.107 -1.426 1.650; O 0.567 -0.239 -1.773; C -0.356 -0.159 -2.806; C -0.229 -1.338 -3.753; C -1.770 -0.095 -2.226; N -1.790 0.780 -1.052; C -3.014 0.619 -0.280; C -1.593 2.182 -1.405; H -0.176 0.759 -3.391; H 0.773 -1.363 -4.182; H -0.953 -1.276 -4.570; H -0.391 -2.271 -3.208; H -2.504 0.233 -2.977; H -2.051 -1.094 -1.882; H -2.947 1.226 0.624; H -3.894 0.935 -0.856; H -3.123 -0.426 0.005; H -1.540 2.771 -0.492; H -0.653 2.301 -1.941; H -2.414 2.545 -2.038; O 0.062 1.514 1.110; C 1.151 1.711 1.946; C 0.710 2.145 3.332; C 1.974 0.425 2.028; N 2.100 -0.174 0.698; C 2.986 0.597 -0.166; C 2.537 -1.563 0.762; H 1.793 2.510 1.536; H 1.566 2.311 3.991; H 0.068 1.382 3.776; H 0.141 3.073 3.266; H 1.437 -0.293 2.654; H 2.962 0.599 2.478; H 2.631 1.623 -0.245; H 4.010 0.603 0.232; H 2.976 0.160 -1.162; H 3.540 -1.644 1.200; H 1.827 -2.138 1.354; H 2.554 -1.974 -0.247"}}, {"species": "Hdmap", "name": "1-dimethylamino-2-propanol", "formula": "C5H13NO", "smiles": "C[C@H](O)CN(C)C", "spin": "singlet"}], "run_times": ["search over shapes, conformers and spins, with the learned potential OrbMol-v2, 4 runs (3 to 58 atoms): 13 to 2,379 s each on 4 vCPUs (AMD EPYC).", "PBE0-D3(BJ) relaxations and vibrations, in the DFT code (58 atoms): 9,444 s on 32 vCPUs (Intel Xeon).", "single points in four functionals, with PBE0's charges and bond orders, in the DFT code, 3 runs (58 to 61 atoms): 551 to 970 s each on 32 vCPUs (AMD EPYC, Intel Xeon).", "PBE0-D3(BJ) relaxations and vibrations, in the DFT code (3 atoms): 7 s on 4 vCPUs (AMD EPYC).", "single points in four functionals, with PBE0's charges and bond orders, in the DFT code (3 atoms): 13 s on 4 vCPUs (AMD EPYC).", "PBE0-D3(BJ) relaxations and vibrations, in the DFT code (41 atoms): 4,099 s on 16 vCPUs (AMD EPYC).", "single points in four functionals, with PBE0's charges and bond orders, in the DFT code, 2 runs (41 atoms): 470 to 911 s each on 16 vCPUs (AMD EPYC).", "PBE0-D3(BJ) relaxations and vibrations, in the DFT code (20 atoms): 37 s on 8 vCPUs (AMD EPYC).", "single points in four functionals, with PBE0's charges and bond orders, in the DFT code (20 atoms): 79 s on 8 vCPUs (AMD EPYC).", "search for the saddle point, with the learned potential OrbMol-v2 (61 atoms): 1,982 s on 4 vCPUs (Intel Xeon).", "PBE0-D3(BJ) saddle search and vibrations, in the DFT code (61 atoms): 1,641 s on 32 vCPUs (AMD EPYC)."]}